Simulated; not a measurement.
{"series": "Defects between the atoms in SnO2, at a charge of +2, as scatterers of heat", "what_changes": "the guest", "about": "These values are gathered from the members' own records, and the series may have further members that aren't given here. A pair of members is compared in the methods that have both. The methods disagree on it if two put it in opposite orders, each by more than any stated margin, and it's otherwise too close to tell if one is within that margin. Signs are counted likewise. A percentage is null where the mean size is within the margin. Agreement between methods doesn't show that they're right.", "quantities": [{"quantity": "the thermal resistivity that 1e20 defects per cm³ add at 300 K, in m K/kW", "methods_and_checks": ["Each value is from VASP's force constants in that method, our T-matrix for one defect, and phono3py's Boltzmann equation, with our own sum over the three lowest branches. HSE06 and PBEsol take part of their force constants from r²SCAN, so the three aren't independent. Scattering by free carriers is left out, and for dopants that give them the measured added resistivity is typically four times r²SCAN's. For other impurities r²SCAN's is typically off by a factor of 1.6, either way. Both missed our pass mark of 1.5. Defects nearly always lower the conductivity, so the tally of signs says little here."], "members": [{"member": "Mg", "r²SCAN": 9.75, "HSE06": 9.59, "PBEsol": 11.3}, {"member": "Fe", "r²SCAN": 11.1, "HSE06": 10.7, "PBEsol": 13.8}, {"member": "Ni", "r²SCAN": 9.09, "HSE06": 9.14, "PBEsol": 9.9}, {"member": "Cu", "r²SCAN": 12.3, "HSE06": 12.4, "PBEsol": 15.0}], "agreement": {"all methods": {"on_each_member's_sign": {"agree": 4, "disagree": 0}, "on_each_pair's_order": {"agree": 6, "disagree": 0}}, "HSE06 against r²SCAN": {"on_each_member's_sign": {"agree": 4, "disagree": 0}, "on_each_pair's_order": {"agree": 6, "disagree": 0}, "mean_difference": -0.103, "mean_absolute_difference_as_percent_of_the_mean_size": 1.7, "mean_absolute_difference_in_changes_between_members_as_percent_of_their_mean_size": 15.6}, "PBEsol against r²SCAN": {"on_each_member's_sign": {"agree": 4, "disagree": 0}, "on_each_pair's_order": {"agree": 6, "disagree": 0}, "mean_difference": 1.94, "mean_absolute_difference_as_percent_of_the_mean_size": 18.4, "mean_absolute_difference_in_changes_between_members_as_percent_of_their_mean_size": 62.1}}}, {"quantity": "the fall in the conductivity, as a mean over directions, at 300 K with 1e20 defects per cm³, in per cent", "methods_and_checks": ["Each value is from VASP's force constants in that method, our T-matrix for one defect, and phono3py's Boltzmann equation, with our own sum over the three lowest branches. HSE06 and PBEsol take part of their force constants from r²SCAN, so the three aren't independent. Scattering by free carriers is left out, and for dopants that give them the measured added resistivity is typically four times r²SCAN's. For other impurities r²SCAN's is typically off by a factor of 1.6, either way. Both missed our pass mark of 1.5. Defects nearly always lower the conductivity, so the tally of signs says little here."], "members": [{"member": "Mg", "r²SCAN": 31.6, "HSE06": 31.5, "PBEsol": 30.4}, {"member": "Fe", "r²SCAN": 34.5, "HSE06": 34.0, "PBEsol": 34.8}, {"member": "Ni", "r²SCAN": 30.1, "HSE06": 30.5, "PBEsol": 27.7}, {"member": "Cu", "r²SCAN": 36.7, "HSE06": 37.3, "PBEsol": 36.7}], "agreement": {"margin": 1.0, "all methods": {"on_each_member's_sign": {"agree": 4, "disagree": 0}, "on_each_pair's_order": {"agree": 5, "disagree": 0, "too_close_to_tell": 1}}, "HSE06 against r²SCAN": {"on_each_member's_sign": {"agree": 4, "disagree": 0}, "on_each_pair's_order": {"agree": 5, "disagree": 0, "too_close_to_tell": 1}, "mean_difference": 0.1, "mean_absolute_difference_as_percent_of_the_mean_size": 1.2, "mean_absolute_difference_in_changes_between_members_as_percent_of_their_mean_size": 16.7}, "PBEsol against r²SCAN": {"on_each_member's_sign": {"agree": 4, "disagree": 0}, "on_each_pair's_order": {"agree": 6, "disagree": 0}, "mean_difference": -0.825, "mean_absolute_difference_as_percent_of_the_mean_size": 2.9, "mean_absolute_difference_in_changes_between_members_as_percent_of_their_mean_size": 41.0}}}]}